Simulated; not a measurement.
{"formula": "YRh", "space_group": "Pm-3m", "property": "surface energy and work function", "of": {"face": "(1 0 0)", "termination": "half a plane of Y, with Rh at 1.71 Å beneath it as cut"}, "method": {"name": "r²SCAN on a slab", "program": "dft", "known_error": "In our r²SCAN tests, work functions were 0.2 eV too low on average and up to 0.7 (37 faces of 16 crystals), and five elements' mean surface energies within 21% of measurement; compounds' are untested."}, "notes": ["The surface stress is rough: in our test on one face of a metal, it went from 0.8 to 1.9 N/m with the mesh and the thickness.", "The cut leaves half of one plane on each side, and a face that ends in a whole plane can have very different values.", "The cut breaks 34.3 Y–Rh (2.96 Å), 25.7 Y–Y (3.42 Å) and 8.6 Rh–Rh (3.42 Å) bonds per nm², for the two new faces together.", "The slab is bare and stoichiometric. A learned potential (PET-OMat) chose its cut and starting positions, from which r²SCAN relaxed it. A reconstruction may have been missed, and no other thickness was tried."], "values": {"surface_energy_J_per_m2": 1.81, "work_function_eV": 2.3, "tensile_surface_stress_averaged_over_directions_N_per_m": 3.4, "outer_atoms_move_out_from_slab_middle_A": {"Y": -0.26}}, "structure": {"cell": {"a": 3.416}, "sites": [["Y", "1a", 0, 0, 0], ["Rh", "1b", 0.5, 0.5, 0.5]], "relaxed_in": "r²SCAN", "starting_structure": "a measured one from the Crystallography Open Database", "slab": {"atoms": 20, "thickness_A": 17.1, "surface_cell": {"a": 4.83, "b": 4.83, "gamma": 90.0}}}, "ground_state": {"method": "r²SCAN", "program": "dft", "energy_above_hull_meV_per_atom": 0, "magnetic_order": "none"}, "notes_on_the_results": {"notes": ["Another cut of this face gives 2.0 J/m², as the mean of its two sides.", "Another cut of this face gives 1.67 J/m²."]}, "run_times": {"this_property": ["The learned potential PET-OMat, first guess at the structure, which DFT may not use (2 atoms): 9 s on 4 vCPUs (AMD EPYC).", "The learned potential PET-OMat, screening and relaxations of candidate slabs, 3 runs (at most 112 atoms): from 14 s (1 face) to 29 s (7 faces) on 16 vCPUs (Intel Xeon), summing to 68 s.", "r²SCAN relaxation in a fixed cell, 5 runs (cell with vacuum): from 11 s (10 atoms, 121 k-points, 4 steps) to 36 s (20 atoms, 64 k-points, 4 steps) on 16 vCPUs, summing to 1.7 min.", "r²SCAN relaxation in a fixed cell (32 atoms, 40 k-points, cell with vacuum, 5 steps): 4 s on one H100 GPU.", "r²SCAN single point, 7 runs: from 15 s (4 atoms, 2,736 k-points) to 1.7 min (4 atoms, 2,772 k-points) on 4 vCPUs, summing to 4.6 min.", "r²SCAN single point, 4 runs (cell with vacuum): from 16 s (16 atoms, 144 k-points) to 36 s (32 atoms, 84 k-points) on 16 vCPUs (AMD EPYC), summing to 95 s.", "Together these used 90 vCPU-minutes and 4 s of an H100.", "These runs were for 6 cuts of its faces together."]}}